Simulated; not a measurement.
{"formula": "Mo2BC", "space_group": "Cmcm", "property": "orbital make-up of the electronic states", "method": {"name": "r²SCAN, with Löwdin's projections of the states", "program": "our DFT code", "known_error": "In our tests on 61 crystals, our DFT code and VASP agreed within 0.05 eV on a centre and 1 point on a share nine times in ten, but another choice of orbitals often changes a share by 10 to 60% of itself, and typically moves a centre by 0.1 eV, or by 0.3 for an early metal's d and 0.7 for a metal's p."}, "notes": ["Our DFT code projects the states on free atoms' orbitals, made orthogonal by Löwdin's method, and our own script averages over energy, so counts and shares are approximate.", "A shell's centre is the mean energy of the middle 80% of its filled states, over all its element's atoms, and its marks are the means around their 10% and 90% points. Its count includes its share of the bonds, so a formally empty shell has one too.", "Energies are from the Fermi level, and states are counted down to −17 eV. A shell may have gaps between its marks, so its centre is a mean and needn't be a level. Weight in a distant band can pull a mark far out, and the centre too.", "Densities of states are of both spins, and are converged to about 5%, except beside narrow peaks and in dips. Those at the Fermi level are averaged over about 0.1 eV, so beside a steep edge they take in its tail.", "The rest of the states lies in shells that aren't named, such as most elements' outer s, or in no orbital, as between the atoms. Most metals' empty p shells aren't projected on, so their neighbours' counts and shares take in part of that weight."], "structure": {"cell": {"a": 3.096, "b": 17.416, "c": 3.066}, "sites": [["Mo", "4c", 0, 0.0718, 0.25], ["Mo", "4c", 0, 0.3153, 0.25], ["B", "4c", 0, 0.4715, 0.25], ["C", "4c", 0, 0.1914, 0.25]], "relaxed_in": "r²SCAN", "starting_structure": "a calculated one from the Materials Project"}, "values": {"filled_shells": {"Mo 4d": {"electrons_per_atom": 5.0, "centre_eV": -4.13, "lower_mark_eV": null, "upper_mark_eV": -0.9}, "B 2p": {"electrons_per_atom": 2.4, "centre_eV": -5.51, "lower_mark_eV": null, "upper_mark_eV": -2.9}, "C 2p": {"electrons_per_atom": 3.2, "centre_eV": -5.28, "lower_mark_eV": -7.2, "upper_mark_eV": -2.1}}, "states_at_the_fermi_level_per_eV_per_atom": 0.36, "mean_states_per_eV_per_atom_in_ranges_from_the_fermi_level": {"−1.5 to 0 eV": 0.38, "−0.3 to 0 eV": 0.33, "0 to 0.3 eV": 0.39, "0 to 1.5 eV": 0.63}, "shares_at_the_fermi_level_percent": {"Mo 4d": 87, "C 2p": 5, "B 2p": 5, "the rest": 3}, "states_at_the_fermi_level_per_eV_per_atom_of_its_element": {"Mo 4d": 0.63, "B 2p": 0.075, "C 2p": 0.077}}, "ground_state": {"method": "r²SCAN", "program": "our DFT code", "energy_above_hull_meV_per_atom": 63, "magnetic_order": "none"}, "notes_on_the_results": {"notes": ["Part of Mo 4d lies far down, among the s bands, which pull its lower mark down to −8.8 eV, so that isn't given as a value.", "Part of B 2p lies far down, among the s bands, which pull its lower mark down to −9.7 eV, so that isn't given as a value.", "Within 1.5 eV of the Fermi level the density of states, per eV and atom and averaged over about 0.1 eV, is highest (0.83) at +1.25 eV. Within 1.5 eV of the Fermi level it is lowest (0.22) at −0.50 eV."]}, "run_times": {"this_property": ["Our DFT code, r²SCAN single point with density of states (8 atoms, 12×12×12 k-mesh, 21×21×21 k-mesh for the density of states): 21 s on 16 vCPUs (AMD EPYC)."]}}